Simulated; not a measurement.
{"material": "amorphous Ga₀.₆Ti₀.₄O₁.₀₃N₀.₄₄ on GaN", "family": "amorphous insulators on GaN and silicon carbide", "design": {"channel": "GaN", "host": "Ga", "guest": "Ti", "share": 0.4, "nitrogen": 0.3}, "what": "one cell of amorphous Ga₀.₆Ti₀.₄O₁.₀₃N₀.₄₄", "formula": "Ga29Ti19N21O50", "method": "Quenched from the melt with the learned potential PET-MAD, which also gave the vibrations, and relaxed with its cell in r²SCAN (our DFT code). The gap with vibrations is from one snapshot, so its difference from the gap at rest is noisy. A gap is at Γ. It passes over one filled level for every 20 anions, and up to as many empty ones that are spread over fewer than ten atoms. The optical permittivity is from r²SCAN in VASP.", "check_against_measurements": {"summary": "Barriers for holes were compared with 18 photoemission values from three groups, mostly of simple oxides on GaN. A change of insulator within one group's values was 0.63 eV off, against 1.03 eV for predicting no change, but among the metal oxides alone it was hardly better than predicting no change. Barriers for electrons failed the same check (1.6 eV off, no better than no change), and oxynitrides, the interface's own dipole and the other properties are unchecked.", "properties": {"barrier for holes": {"bar": "missed, with an error in a change of 0.63 eV, where 0.5 was allowed and predicting no change gives 1.03", "least_change_taken_as_resolved": "0.65 eV"}}, "failed": {"barrier for electrons": "an error in a change of 1.63 eV, against a bar of 0.50 and 1.60 for predicting no change"}}, "known_limit": "Against 12 measured cases on GaN and SiC, ten of this method's conduction edges were within about 0.8 eV, as often high as low. MgO's was about 3 eV too low, and that of an oxide of Al and Ti 1.5 eV too high. So a change in the barrier for electrons between insulators was no better than predicting none.", "caveats": ["By our own rule, a cell is partly crystallised if its cations' strongest Bragg peak is over half a perfect crystal's. Glassy ones have 0.15 to 0.4 of it, and some lie between.", "The hybrid's gaps of these glasses can miss those of real films by about 2 eV either way. Silica's is 9.9 eV against a measured 8.9 (Afanas'ev and Stesmans, 2000), and MgO's barriers on GaN are 2.3 eV for holes and 0.1 for electrons, against a measured 1.2 and 2.8 (Supardan and colleagues, 2019)."], "quench_ps": 15.0, "partly_crystallised": false, "density_g_cm3": 4.494, "optical_permittivity_zz": 4.802, "gap_ev": {"r2scan": 2.681, "hse06": 3.679, "dielectric_dependent_pbe0": 4.082, "dielectric_dependent_pbe0_with_vibrations": 4.001}, "cations": {"Ga": {"anions_around": 4.345, "median_bond_angstrom": 1.917}, "Ti": {"anions_around": 5.368, "median_bond_angstrom": 1.981}}, "largest_force_left_ev_angstrom": 0.062, "structure_from_learned_potential": {"lattice_angstrom": [[11.447, 0.0, 0.0], [0.0, 11.447, 0.0], [0.0, 0.0, 11.447]], "sites_fractional": [["N", 0.7091, 0.3001, 0.963], ["O", 0.0381, 0.1529, 0.6088], ["N", 0.6876, 0.1355, 0.1894], ["O", 0.3259, 0.2685, 0.4563], ["N", 0.6876, 0.7745, 0.8519], ["O", 0.5733, 0.9784, 0.3096], ["O", 0.7424, 0.2136, 0.7574], ["Ti", 0.6332, 0.1758, 0.4874], ["Ti", 0.0941, 0.7497, 0.4378], ["O", 0.1972, 0.7321, 0.5685], ["O", 0.9178, 0.3047, 0.6912], ["N", 0.77, 0.8728, 0.1634], ["O", 0.1341, 0.3212, 0.1017], ["N", 0.367, 0.8469, 0.2382], ["Ga", 0.2746, 0.3702, 0.5874], ["O", 0.3563, 0.1936, 0.1158], ["Ga", 0.4442, 0.3689, 0.3878], ["Ga", 0.5523, 0.6399, 0.0665], ["Ti", 0.0588, 0.212, 0.9852], ["Ti", 0.9099, 0.1334, 0.7113], ["N", 0.4353, 0.5859, 0.177], ["Ti", 0.1386, 0.5674, 0.6233], ["Ti", 0.3834, 0.1226, 0.4617], ["Ga", 0.7078, 0.6227, 0.779], ["Ti", 0.726, 0.0087, 0.2742], ["Ti", 0.4395, 0.2066, 0.7347], ["Ga", 0.6787, 0.3557, 0.6824], ["O", 0.5517, 0.6313, 0.7083], ["O", 0.4932, 0.1938, 0.8998], ["Ga", 0.9025, 0.0288, 0.9704], ["Ga", 0.3215, 0.4781, 0.8635], ["Ga", 0.0692, 0.4536, 0.0352], ["O", 0.017, 0.6242, 0.4948], ["O", 0.2059, 0.165, 0.9393], ["Ti", 0.5135, 0.1384, 0.2034], ["Ti", 0.5018, 0.9641, 0.6702], ["Ga", 0.5746, 0.3958, 0.9096], ["O", 0.6612, 0.6542, 0.1879], ["O", 0.4137, 0.8398, 0.7532], ["N", 0.537, 0.718, 0.4214], ["Ti", 0.857, 0.9445, 0.5005], ["N", 0.2886, 0.2511, 0.7033], ["Ga", 0.4551, 0.5111, 0.6631], ["N", 0.1907, 0.8909, 0.4103], ["O", 0.5421, 0.3087, 0.1558], ["Ga", 0.659, 0.1423, 0.8953], ["O", 0.6851, 0.3224, 0.5244], ["O", 0.7488, 0.0756, 0.4419], ["N", 0.8431, 0.9841, 0.661], ["Ti", 0.9433, 0.8945, 0.1804], ["Ga", 0.4751, 0.858, 0.3662], ["O", 0.623, 0.8691, 0.6219], ["Ga", 0.4244, 0.4218, 0.1338], ["Ga", 0.1876, 0.1241, 0.668], ["N", 0.2913, 0.5139, 0.7077], ["O", 0.1778, 0.6587, 0.3146], ["N", 0.1222, 0.4158, 0.548], ["O", 0.7823, 0.3724, 0.2479], ["Ti", 0.2539, 0.8949, 0.5537], ["O", 0.98, 0.3583, 0.9385], ["O", 0.1175, 0.9193, 0.1851], ["Ga", 0.2283, 0.6707, 0.9388], ["Ga", 0.5074, 0.7327, 0.8343], ["O", 0.4142, 0.4047, 0.9715], ["O", 0.5817, 0.4564, 0.357], ["O", 0.1697, 0.7985, 0.866], ["O", 0.3335, 0.3783, 0.2605], ["Ga", 0.661, 0.7438, 0.523], ["Ga", 0.9981, 0.1484, 0.2771], ["O", 0.9561, 0.7509, 0.2634], ["N", 0.7696, 0.4687, 0.7712], ["O", 0.9083, 0.0105, 0.2992], ["O", 0.012, 0.5716, 0.7113], ["O", 0.6007, 0.0236, 0.7761], ["Ti", 0.3582, 0.1178, 0.9749], ["O", 0.8733, 0.4376, 0.507], ["Ga", 0.7063, 0.2913, 0.1308], ["O", 0.6082, 0.5554, 0.9429], ["Ti", 0.7519, 0.4415, 0.3824], ["O", 0.4993, 0.037, 0.0752], ["O", 0.3843, 0.6415, 0.9059], ["Ti", 0.1432, 0.8696, 0.027], ["O", 0.3782, 0.073, 0.3062], ["O", 0.1855, 0.9624, 0.6998], ["O", 0.5307, 0.218, 0.3722], ["Ti", 0.9921, 0.3188, 0.5337], ["N", 0.2965, 0.9529, 0.9904], ["Ga", 0.069, 0.6541, 0.1919], ["O", 0.7733, 0.5964, 0.3724], ["N", 0.1885, 0.7172, 0.0905], ["Ga", 0.2361, 0.2556, 0.2122], ["N", 0.9787, 0.8915, 0.0184], ["Ga", 0.7797, 0.7318, 0.2754], ["O", 0.3781, 0.0549, 0.7786], ["O", 0.2503, 0.0709, 0.5256], ["N", 0.5246, 0.3724, 0.7437], ["N", 0.5083, 0.1296, 0.5889], ["O", 0.7634, 0.8338, 0.4176], ["O", 0.5331, 0.7994, 0.0178], ["O", 0.9854, 0.5408, 0.1303], ["Ga", 0.2833, 0.9155, 0.8227], ["Ga", 0.3061, 0.6945, 0.2127], ["Ga", 0.6977, 0.8612, 0.0071], ["Ga", 0.5518, 0.6073, 0.306], ["O", 0.4071, 0.4573, 0.5188], ["Ga", 0.7316, 0.9169, 0.7657], ["O", 0.4133, 0.9232, 0.5125], ["N", 0.7473, 0.0042, 0.9339], ["Ti", 0.2305, 0.9841, 0.2851], ["O", 0.9703, 0.1371, 0.1024], ["O", 0.7688, 0.6669, 0.6214], ["O", 0.986, 0.8612, 0.4947], ["Ti", 0.8463, 0.3435, 0.8392], ["Ga", 0.4205, 0.8961, 0.0905], ["O", 0.1811, 0.5157, 0.9376], ["N", 0.1585, 0.133, 0.2794], ["Ga", 0.8962, 0.5742, 0.5922], ["N", 0.9674, 0.1355, 0.8624], ["O", 0.9615, 0.2499, 0.3947]]}, "structure_after_r2scan": {"lattice_angstrom": [[11.425, -0.068, -0.046], [-0.068, 11.535, 0.007], [-0.046, 0.007, 11.288]], "sites_fractional": [["N", 0.715, 0.301, 0.9567], ["O", 0.0322, 0.1522, 0.5995], ["N", 0.6882, 0.1397, 0.1883], ["O", 0.3232, 0.2686, 0.4532], ["N", 0.6821, 0.7755, 0.854], ["O", 0.5756, 0.9829, 0.3127], ["O", 0.7485, 0.2162, 0.7511], ["Ti", 0.6329, 0.1747, 0.481], ["Ti", 0.0888, 0.742, 0.4464], ["O", 0.197, 0.73, 0.5759], ["O", 0.9264, 0.3076, 0.6933], ["N", 0.7694, 0.8753, 0.1657], ["O", 0.1343, 0.3183, 0.1038], ["N", 0.3652, 0.8468, 0.2412], ["Ga", 0.272, 0.3707, 0.5851], ["O", 0.3603, 0.196, 0.1152], ["Ga", 0.4445, 0.3708, 0.3869], ["Ga", 0.5488, 0.6405, 0.06], ["Ti", 0.0625, 0.2098, 0.9843], ["Ti", 0.9082, 0.1347, 0.7089], ["N", 0.4336, 0.5882, 0.1752], ["Ti", 0.1366, 0.5653, 0.6312], ["Ti", 0.3808, 0.1254, 0.4577], ["Ga", 0.7015, 0.6202, 0.7878], ["Ti", 0.7274, 0.0128, 0.2743], ["Ti", 0.4381, 0.2052, 0.7308], ["Ga", 0.6801, 0.3569, 0.6776], ["O", 0.5488, 0.6302, 0.709], ["O", 0.4982, 0.1994, 0.8997], ["Ga", 0.9033, 0.0271, 0.9696], ["Ga", 0.3201, 0.4801, 0.8648], ["Ga", 0.0707, 0.4505, 0.0383], ["O", 0.008, 0.6241, 0.5127], ["O", 0.2088, 0.1657, 0.939], ["Ti", 0.5134, 0.1416, 0.2006], ["Ti", 0.5025, 0.9639, 0.6671], ["Ga", 0.5714, 0.387, 0.9097], ["O", 0.6614, 0.655, 0.1824], ["O", 0.4095, 0.8433, 0.7514], ["N", 0.5426, 0.7204, 0.4187], ["Ti", 0.8623, 0.9461, 0.4994], ["N", 0.2871, 0.2468, 0.6974], ["Ga", 0.4549, 0.5082, 0.6631], ["N", 0.1883, 0.884, 0.4118], ["O", 0.5459, 0.3133, 0.1495], ["Ga", 0.6628, 0.1431, 0.891], ["O", 0.6841, 0.3203, 0.5184], ["O", 0.7518, 0.0781, 0.4431], ["N", 0.8434, 0.985, 0.6617], ["Ti", 0.9431, 0.8936, 0.1835], ["Ga", 0.4783, 0.8592, 0.367], ["O", 0.6204, 0.8684, 0.6224], ["Ga", 0.4267, 0.4244, 0.1333], ["Ga", 0.1812, 0.1234, 0.6603], ["N", 0.2914, 0.5102, 0.7074], ["O", 0.1746, 0.6543, 0.3214], ["N", 0.1204, 0.418, 0.5461], ["O", 0.7837, 0.3777, 0.246], ["Ti", 0.2531, 0.8917, 0.5555], ["O", 0.984, 0.3552, 0.9368], ["O", 0.117, 0.9179, 0.1861], ["Ga", 0.2295, 0.6709, 0.9435], ["Ga", 0.5041, 0.7374, 0.8294], ["O", 0.4131, 0.4043, 0.97], ["O", 0.5819, 0.4592, 0.3561], ["O", 0.1713, 0.7968, 0.8673], ["O", 0.3347, 0.3793, 0.2584], ["Ga", 0.6656, 0.7431, 0.5252], ["Ga", 0.0013, 0.1476, 0.2762], ["O", 0.9536, 0.749, 0.2628], ["N", 0.7794, 0.4742, 0.7565], ["O", 0.9101, 0.01, 0.3036], ["O", 0.0175, 0.5628, 0.7278], ["O", 0.6038, 0.0287, 0.7709], ["Ti", 0.3614, 0.1178, 0.9723], ["O", 0.8724, 0.4379, 0.5081], ["Ga", 0.7097, 0.2945, 0.1274], ["O", 0.6107, 0.5493, 0.9413], ["Ti", 0.752, 0.4461, 0.3809], ["O", 0.4967, 0.0373, 0.0733], ["O", 0.3857, 0.6436, 0.9078], ["Ti", 0.14, 0.8677, 0.0272], ["O", 0.3796, 0.0712, 0.3023], ["O", 0.1835, 0.9645, 0.7006], ["O", 0.5267, 0.2209, 0.3674], ["Ti", 0.99, 0.3222, 0.5284], ["N", 0.2925, 0.9548, 0.9924], ["Ga", 0.0654, 0.6503, 0.1956], ["O", 0.7717, 0.6003, 0.3736], ["N", 0.1842, 0.7172, 0.0947], ["Ga", 0.2391, 0.2534, 0.2136], ["N", 0.9762, 0.8895, 0.0183], ["Ga", 0.7764, 0.7339, 0.2751], ["O", 0.3818, 0.0569, 0.7845], ["O", 0.2501, 0.0661, 0.5222], ["N", 0.5272, 0.37, 0.7397], ["N", 0.5081, 0.1297, 0.5847], ["O", 0.7658, 0.8375, 0.4199], ["O", 0.5298, 0.8018, 0.0207], ["O", 0.9837, 0.5359, 0.1309], ["Ga", 0.281, 0.9174, 0.8244], ["Ga", 0.3035, 0.694, 0.218], ["Ga", 0.6936, 0.8629, 0.0097], ["Ga", 0.5526, 0.6089, 0.3033], ["O", 0.4054, 0.4583, 0.5163], ["Ga", 0.7305, 0.917, 0.7664], ["O", 0.4129, 0.9213, 0.5123], ["N", 0.7466, 0.0043, 0.9344], ["Ti", 0.2307, 0.9804, 0.2883], ["O", 0.9714, 0.1332, 0.1007], ["O", 0.7694, 0.67, 0.629], ["O", 0.9874, 0.859, 0.4984], ["Ti", 0.8521, 0.3467, 0.8357], ["Ga", 0.4174, 0.8967, 0.0919], ["O", 0.1841, 0.5162, 0.9443], ["N", 0.1614, 0.1297, 0.2801], ["Ga", 0.8875, 0.5613, 0.6179], ["N", 0.972, 0.1317, 0.8597], ["O", 0.963, 0.2555, 0.3859]]}, "run_times": ["r²SCAN and HSE06 on the channel's crystal in our DFT code (4 atoms): 11 s on 16 vCPUs (Intel Xeon).", "melt, quench and vibrations of the glass with PET-MAD, 6 runs (119 atoms): 2,695 to 4,196 s each on 4 vCPUs (AMD EPYC).", "r²SCAN relaxation of the glass in our DFT code, 6 runs (119 atoms): 353 to 992 s each on 16 vCPUs (Intel Xeon).", "levels of the glass in our DFT code, once with HSE06 and twice with dielectric-dependent PBE0, 6 runs (119 atoms): 657 to 933 s each on 16 vCPUs (Intel Xeon).", "melt and quench of the insulator on the channel with PET-MAD, 10 runs (300 atoms): 1,339 to 2,531 s each on 16 vCPUs (AMD EPYC).", "r²SCAN relaxation of the stack in our DFT code, 10 runs (390 atoms): 458 to 1,403 s each on 16 vCPUs (Intel Xeon)."]}